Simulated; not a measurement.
{"series": "A molecule breaks one of a surface atom's bonds (the etchant: HF; the proton's relay: none; the surface: β-Si₃N₄(0001) with 6.0 NH₂ and 6.0 NH per nm²; the site: 1; the atom's end groups: Cl; the atom's bonds to the solid: 3; the kind of bond: one to the solid)", "what_changes": "the bond", "about": "These values are gathered from the members' own records, and the series may have further members that aren't given here. A pair of members is compared in the methods that have both. The methods disagree on it if two put it in opposite orders, each by more than any stated margin, and it's otherwise too close to tell if one is within that margin. Signs are counted likewise. A percentage is null where the mean size is within the margin. Agreement between methods doesn't show that they're right.", "quantities": [{"quantity": "the adsorption energy, in eV", "methods_and_checks": ["Plane-wave PAW DFT on slabs in VASP 6.6.1, with no zero-point terms. A learned potential proposed the structures, r²SCAN+rVV10 converged them, and any other method is a single point on those. Where 17 saddles from the same search were set against experiments, mostly for small molecules on silicon and metals, r²SCAN+rVV10's energy from the gas was off by 0.38 eV on average (70% of their mean size), and too low in 16. Against seven measured activation energies of eliminations from silanes, halodisilanes and germanes in the gas, r²SCAN+rVV10 with zero-point terms was off by 0.18 eV on average (8%), and missed our mark on the changes between like reactions (0.28 eV off, or about 100% of their mean size). On those molecules ωB97M-V (7%) and CCSD(T) (5%) met our marks. The highest step of one atom's removal didn't predict the measured activation energies of eight whole etches of Si and SiO₂, and missed our mark. Three of those, all by halogens or their atoms, had a stage for which no path to a stable product was found, and the other five were off by 0.8 eV on average (about 80%). These checks, and any counts of repeated searches, are from calculations in our DFT code, another code. The quickest 26 of 28 steps that were searched afresh in both codes had the same sort of outcome, though in one a search found only a part of the path. Their r²SCAN+rVV10 barriers and other energies differed by a mean 0.018 eV (under 2%), and by at most 0.05 eV but for two reaction energies (0.13 and 0.28 eV), whose searches probably found different products. The other 2 weren't compared. RPBE has no dispersion term, so can put a state that dispersion binds, as it does a large adsorbed molecule, far too high. The methods' agreement is therefore also counted without it. A value “on a cluster” is a hybrid's on the slab, corrected to the named method on a cluster that is cut from it, and so isn't independent of that hybrid's."], "members": [{"member": "to *N (a back bond)", "note": "Its own record lists a doubt. Its path starts with one bond already parted, for which no saddle was located.", "r²SCAN+rVV10": -0.82, "CCSD(T) on a cluster": -0.75, "HSE06-D3(BJ)": -0.76, "rev-vdW-DF2": -0.77, "RPBE": -0.48, "ωB97M-V on a cluster": -0.77}, {"member": "to *NH (a back bond)", "note": "Its own record lists a doubt. The bond may stay as a dative one, so this is an addition across it.", "r²SCAN+rVV10": -0.82, "CCSD(T) on a cluster": -0.75, "HSE06-D3(BJ)": -0.75, "rev-vdW-DF2": -0.77, "RPBE": -0.47, "ωB97M-V on a cluster": -0.77}], "agreement": {"margin": 0.03, "all methods but CCSD(T) on a cluster and RPBE and ωB97M-V on a cluster": {"on_each_member's_sign": {"agree": 2, "disagree": 0}, "on_each_pair's_order": {"agree": 0, "disagree": 0, "too_close_to_tell": 1}}, "all methods": {"on_each_member's_sign": {"agree": 2, "disagree": 0}, "on_each_pair's_order": {"agree": 0, "disagree": 0, "too_close_to_tell": 1}}, "HSE06-D3(BJ) against r²SCAN+rVV10": {"on_each_member's_sign": {"agree": 2, "disagree": 0}, "on_each_pair's_order": {"agree": 0, "disagree": 0, "too_close_to_tell": 1}, "mean_difference": 0.065, "mean_absolute_difference_as_percent_of_the_mean_size": 7.9, "mean_absolute_difference_in_changes_between_members_as_percent_of_their_mean_size": null}, "rev-vdW-DF2 against r²SCAN+rVV10": {"on_each_member's_sign": {"agree": 2, "disagree": 0}, "on_each_pair's_order": {"agree": 0, "disagree": 0, "too_close_to_tell": 1}, "mean_difference": 0.05, "mean_absolute_difference_as_percent_of_the_mean_size": 6.1, "mean_absolute_difference_in_changes_between_members_as_percent_of_their_mean_size": null}, "CCSD(T) on a cluster against r²SCAN+rVV10": {"on_each_member's_sign": {"agree": 2, "disagree": 0}, "on_each_pair's_order": {"agree": 0, "disagree": 0, "too_close_to_tell": 1}, "mean_difference": 0.07, "mean_absolute_difference_as_percent_of_the_mean_size": 8.5, "mean_absolute_difference_in_changes_between_members_as_percent_of_their_mean_size": null}, "RPBE against r²SCAN+rVV10": {"on_each_member's_sign": {"agree": 2, "disagree": 0}, "on_each_pair's_order": {"agree": 0, "disagree": 0, "too_close_to_tell": 1}, "mean_difference": 0.345, "mean_absolute_difference_as_percent_of_the_mean_size": 42.1, "mean_absolute_difference_in_changes_between_members_as_percent_of_their_mean_size": null}, "ωB97M-V on a cluster against r²SCAN+rVV10": {"on_each_member's_sign": {"agree": 2, "disagree": 0}, "on_each_pair's_order": {"agree": 0, "disagree": 0, "too_close_to_tell": 1}, "mean_difference": 0.05, "mean_absolute_difference_as_percent_of_the_mean_size": 6.1, "mean_absolute_difference_in_changes_between_members_as_percent_of_their_mean_size": null}}}, {"quantity": "the reaction energy, in eV", "methods_and_checks": ["Plane-wave PAW DFT on slabs in VASP 6.6.1, with no zero-point terms. A learned potential proposed the structures, r²SCAN+rVV10 converged them, and any other method is a single point on those. Where 17 saddles from the same search were set against experiments, mostly for small molecules on silicon and metals, r²SCAN+rVV10's energy from the gas was off by 0.38 eV on average (70% of their mean size), and too low in 16. Against seven measured activation energies of eliminations from silanes, halodisilanes and germanes in the gas, r²SCAN+rVV10 with zero-point terms was off by 0.18 eV on average (8%), and missed our mark on the changes between like reactions (0.28 eV off, or about 100% of their mean size). On those molecules ωB97M-V (7%) and CCSD(T) (5%) met our marks. The highest step of one atom's removal didn't predict the measured activation energies of eight whole etches of Si and SiO₂, and missed our mark. Three of those, all by halogens or their atoms, had a stage for which no path to a stable product was found, and the other five were off by 0.8 eV on average (about 80%). These checks, and any counts of repeated searches, are from calculations in our DFT code, another code. The quickest 26 of 28 steps that were searched afresh in both codes had the same sort of outcome, though in one a search found only a part of the path. Their r²SCAN+rVV10 barriers and other energies differed by a mean 0.018 eV (under 2%), and by at most 0.05 eV but for two reaction energies (0.13 and 0.28 eV), whose searches probably found different products. The other 2 weren't compared. RPBE has no dispersion term, so can put a state that dispersion binds, as it does a large adsorbed molecule, far too high. The methods' agreement is therefore also counted without it. A value “on a cluster” is a hybrid's on the slab, corrected to the named method on a cluster that is cut from it, and so isn't independent of that hybrid's."], "members": [{"member": "to *N (a back bond)", "note": "Its own record lists a doubt. It's to the lowest product found, which is at another bond or site than the path. The path's own is +0.10 eV in r²SCAN+rVV10. ", "r²SCAN+rVV10": -0.31, "HSE06-D3(BJ)": -0.06, "rev-vdW-DF2": -0.15, "RPBE": 0.07}, {"member": "to *NH (a back bond)", "note": "Its own record lists a doubt. The bond may stay as a dative one, so this is an addition across it. It's to the lowest product found. The path's own is +0.17 eV in r²SCAN+rVV10.", "r²SCAN+rVV10": 0.12, "HSE06-D3(BJ)": 0.3, "rev-vdW-DF2": 0.17, "RPBE": 0.72}], "agreement": {"margin": 0.03, "all methods but RPBE": {"on_each_member's_sign": {"agree": 2, "disagree": 0}, "on_each_pair's_order": {"agree": 1, "disagree": 0}}, "all methods": {"on_each_member's_sign": {"agree": 1, "disagree": 1}, "on_each_pair's_order": {"agree": 1, "disagree": 0}}, "HSE06-D3(BJ) against r²SCAN+rVV10": {"on_each_member's_sign": {"agree": 2, "disagree": 0}, "on_each_pair's_order": {"agree": 1, "disagree": 0}, "mean_difference": 0.215, "mean_absolute_difference_as_percent_of_the_mean_size": 100.0, "mean_absolute_difference_in_changes_between_members_as_percent_of_their_mean_size": 16.3}, "rev-vdW-DF2 against r²SCAN+rVV10": {"on_each_member's_sign": {"agree": 2, "disagree": 0}, "on_each_pair's_order": {"agree": 1, "disagree": 0}, "mean_difference": 0.105, "mean_absolute_difference_as_percent_of_the_mean_size": 48.8, "mean_absolute_difference_in_changes_between_members_as_percent_of_their_mean_size": 25.6}, "RPBE against r²SCAN+rVV10": {"on_each_member's_sign": {"agree": 1, "disagree": 1}, "on_each_pair's_order": {"agree": 1, "disagree": 0}, "mean_difference": 0.49, "mean_absolute_difference_as_percent_of_the_mean_size": 227.9, "mean_absolute_difference_in_changes_between_members_as_percent_of_their_mean_size": 51.2}}}]}